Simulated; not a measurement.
{"formula": "Y4Zn2GaAl", "space_group": "R-3m", "property": "electric field gradients and quadrupole couplings", "method": {"name": "r²SCAN", "program": "dft", "known_error": "In our tests on 74 crystals, 83 quadrupole couplings of various elements lay typically 10% from the measured ones, and within 25% four times in five, though small ones can be far off."}, "notes": ["The gradients are for atoms at rest. Vzz is the tensor's principal value of largest size. A coupling is the size of eQVzz/h, for the isotope's tabulated quadrupole moment Q (Stone, IAEA, INDC(NDS)-0833, 2021). A site's number counts its element's sites in the structure's order."], "caution": "Some of these results are doubtful; see the notes after them.", "structure": {"cell": {"a": 5.054, "c": 24.806}, "sites": [["Y", "6c", 0, 0, 0.1233], ["Y", "6c", 0, 0, 0.3735], ["Zn", "6c", 0, 0, 0.2462], ["Ga", "3a", 0, 0, 0], ["Al", "3b", 0, 0, 0.5]], "relaxed_in": "r²SCAN", "starting_structure": "a calculated one from the Alexandria database"}, "values": {"sites": {"Y1": {"Vzz_1e21_V_per_m2": -0.26, "asymmetry": 0.0}, "Y2": {"Vzz_1e21_V_per_m2": 0.08, "asymmetry": 0.0}, "Zn": {"Vzz_1e21_V_per_m2": -0.02}, "Ga": {"Vzz_1e21_V_per_m2": 0.06, "asymmetry": 0.0, "isotope": "69Ga", "quadrupole_coupling_size_MHz": 0.245, "highest_NQR_line_MHz": 0.122}, "Al": {"Vzz_1e21_V_per_m2": -0.04}}}, "ground_state": {"method": "r²SCAN", "program": "dft", "energy_above_hull_meV_per_atom": 14, "magnetic_order": "none"}, "notes_on_the_results": {"notes": ["By Löwdin's projections, Al's p orbital along the axis of Vzz holds 0.92 electrons, and the two across it 0.92 each on average. These counts move charge from anions to cations, so they compare only between sites with like neighbours, and to about 0.03 electron. In our tests an imbalance of under 0.2 electron followed the gradient poorly.", "At Y1, Y2, Zn and Ga, a coarser mesh of k-points may change the gradient by up to a quarter, or by 0.04 × 10²¹ V/m² where it is small.", "At Zn the asymmetry comes out as 0.00, and 67Zn's coupling and highest NQR line as 0.053 and 0.016 MHz. Only Vzz is given as a value, and it shows only that the gradient is near zero, since in a metal so small a one may be mostly the k-mesh's noise.", "At Al the asymmetry comes out as 0.00, with Vzz along c (towards a neighbouring Y), and 27Al's coupling and highest NQR line as 0.129 and 0.039 MHz. Only Vzz is given as a value, and it shows only that the gradient is near zero, since in a metal so small a one may be mostly the k-mesh's noise."]}, "run_times": {"this_property": ["r²SCAN single point with electric field gradients, 2 runs (8 atoms): 7 s (1,323 k-points) and 22 s (2,048 k-points) on 16 vCPUs (AMD EPYC).", "r²SCAN single point (8 atoms, 500 k-points): 13 s on 4 vCPUs (AMD EPYC).", "Together these used 8.6 vCPU-minutes."]}}